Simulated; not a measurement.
{"formula": "ScTi2Pt2In3", "space_group": "Amm2", "property": "electric field gradients and quadrupole couplings", "method": {"name": "r²SCAN", "program": "dft", "known_error": "These runs use's own PAW data, which differ from the ground state's."}, "notes": ["The gradients are for atoms at rest. Vzz is the tensor's principal value of largest size. A coupling is the size of eQVzz/h, for the isotope's tabulated quadrupole moment Q (Stone, IAEA, INDC(NDS)-0833, 2021). A site's number counts its element's sites in the structure's order.", "Spin–orbit coupling is left out, which can move the gradients at and beside Pt and In. In our tests it moved some heavy elements' by next to nothing, and Bi's in Bi₂Se₃ by over half.", "We haven't compared a gradient at Pt with measurement, so the known error doesn't cover it."], "caution": "Some of these results are doubtful; see the notes after them.", "structure": {"cell": {"a": 3.211, "b": 12.78, "c": 7.333}, "sites": [["Sc", "2a", 0, 0, 0], ["Ti", "4d", 0, 0.2079, 0.3697], ["Pt", "4e", 0.5, 0.1709, 0.0827], ["In", "2b", 0.5, 0, 0.3506], ["In", "4e", 0.5, 0.1187, 0.6985]], "relaxed_in": "r²SCAN", "starting_structure": "a calculated one from the Open Quantum Materials Database"}, "values": {"sites": {"Sc": {"Vzz_1e21_V_per_m2": 3.87, "asymmetry": 0.57, "isotope": "45Sc", "quadrupole_coupling_size_MHz": 20.6, "highest_NQR_line_MHz": 4.27}, "Ti": {"Vzz_1e21_V_per_m2": 3.09, "asymmetry": 0.32, "isotope": "49Ti", "quadrupole_coupling_size_MHz": 18.4, "highest_NQR_line_MHz": 3.91}, "Pt": {"Vzz_1e21_V_per_m2": 13.8, "asymmetry": 0.21, "Vzz_axis": "along a"}, "In1": {"Vzz_1e21_V_per_m2": -7.39, "asymmetry": 0.02, "isotope": "115In", "quadrupole_coupling_size_MHz": 138, "highest_NQR_line_MHz": 23.0}, "In2": {"Vzz_1e21_V_per_m2": -8.43, "asymmetry": 0.75, "isotope": "115In", "quadrupole_coupling_size_MHz": 157, "highest_NQR_line_MHz": 25.0}}}, "ground_state": {"method": "r²SCAN", "program": "dft", "energy_above_hull_meV_per_atom": 14, "magnetic_order": "none"}, "notes_on_the_results": {"notes": ["By Löwdin's projections in the DFT code, Pt's d orbitals hold 8.95 electrons, and dxy + dx²−y² − (dxz + dyz)/2 − dz² is −0.03, with z along the axis of Vzz. These counts move charge from anions to cations, so they compare only between sites with like neighbours, and to about 0.03 electron. A positive imbalance makes Vzz more positive, but uneven p orbitals, which aren't counted, often outweigh it.", "The gradient at Pt is what is left of large parts that cancel.", "At Sc, Ti, In1 and In2, a coarser mesh of k-points may change the gradient by up to a quarter, or by 0.04 × 10²¹ V/m² where it is small."]}, "run_times": {"this_property": ["r²SCAN single point with electric field gradients (8 atoms, 2,688 k-points): 3.1 min on 4 vCPUs (Intel Xeon).", "r²SCAN single point with electric field gradients on a coarser k-mesh as a check (8 atoms, 1,200 k-points): 65 s on 4 vCPUs (Intel Xeon).", "r²SCAN single point (8 atoms, 600 k-points): 28 s on 4 vCPUs (AMD EPYC).", "Together these used 19 vCPU-minutes."]}}